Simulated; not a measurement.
{"formula": "CsCmS2", "space_group": "R-3m", "property": "refractive index and optical absorption", "method": {"name": "r²SCAN+rVV10 by independent particles, moved to HSE06's gap, without excitons, local fields, phonons or spin–orbit coupling", "program": "dft", "known_error": "We have no test on magnets, and in our tests on 54 other crystals with direct gaps over 1.2 eV, it missed the refractive index measured below the gap by 3% on average."}, "notes": ["In a magnet one shift for all transitions is crude, and those within an ion's own shell, which colour many such crystals, are missing. If p, d or f levels of Cm form a band edge, spin–orbit coupling mixes them, which can brighten a weak or forbidden transition, though not one that parity forbids, and can shrink the spread between polarisations. r²SCAN+rVV10 misplaces the f levels of Cm, so the transitions from or to them are unreliable.", "Spin–orbit coupling, which is left out, narrows the band gap by an estimated 0.16 eV, and may move the onsets by as much.", "The onsets share the error of HSE06's gap. We have no test on such magnets, and in our tests on four magnetic dioxides of actinides HSE06 missed the measured gap by 0.3 eV on average.", "The remaining notes are on the crystal's structure and ground state.", "Nearly all the compounds of Cm from which the hull is built are copies of like elements' compounds, so a missing competing phase is likelier than usual.", "A non-collinear magnetic order, of which none was calculated, may be lower.", "The gap in r²SCAN+rVV10 is typically 20 to 30% too narrow, by our tests.", "With spin–orbit coupling a gap in r²SCAN+rVV10 is usually too narrow, so it needn't be nearer the real one than the gap without.", "r²SCAN+rVV10 can choose the wrong magnetic order, or give one to a crystal that really has none."], "caution": "Some of these results are doubtful; see the notes after them.", "values": {"refractive_index_at_long_wavelengths": 2.24, "electronic_permittivity": 5.01, "refractive_index_at_589_nm": 2.36, "refractive_index_at_589_nm_by_polarisation": {"across c": 2.4, "along c": 2.27}, "birefringence_at_long_wavelengths": 0.103, "birefringence_at_589_nm": 0.143, "abbe_number": 12, "onset_of_direct_absorption_at_1_per_μm_eV": 3.05, "onset_above_band_gap_eV": 0.13, "onset_of_direct_absorption_at_10_per_μm_eV": 3.5, "direct_absorption_at_589_nm_per_μm": 0, "efficiency_of_an_ideal_solar_cell_0.5_μm_thick_by_direct_absorption_percent": 3.9}, "structure": {"cell": {"a": 4.146, "c": 24.111}, "sites": [["Cs", "3a", 0, 0, 0], ["Cm", "3b", 0, 0, 0.5], ["S", "6c", 0, 0, 0.2286]], "relaxed_in": "r²SCAN+rVV10", "starting_structure": "a guess, made by putting other elements into another crystal's structure, with its cell estimated from like compounds, by learned potentials and a fit to DFT's volumes"}, "ground_state": {"method": "r²SCAN+rVV10", "program": "dft", "energy_above_hull_meV_per_atom": 0, "magnetic_order": "antiferromagnetic"}, "notes_on_the_results": {"notes": ["Every transition is moved up by 0.67 eV, which makes the least direct gap 2.98 eV, as in HSE06. The band gap in HSE06 is 2.92 eV, and without phonons nothing is absorbed between the two.", "The transition across r²SCAN+rVV10's least direct gap is weak: its Kane energy 2|p|²/m is 0.78 eV, as a mean over polarisations (1.2 across c and 0.00 along c). The first transition at that point whose mean Kane energy is 1 eV or more lies 1.84 eV higher.", "Some polarisation reaches 1 per μm at 2.99 eV, and at 3.47 eV all of them do, a spread of 0.48 eV. By axis, it is first reached at 3.02 eV across c and 3.25 eV along c.", "Up to 10 eV, the mean ε₂, smoothed by 0.1 eV, has peaks of 5.0 at 4.9 eV and 6.6 at 7.3 eV.", "Sunlight (AM1.5G) offers 2.3 mA/cm² above the band gap of 2.92 eV, of which a film 500 nm thick on a mirror, with no reflection at its front, absorbs 1.6 by direct transitions. With only the radiative loss of a perfect absorber with that gap, a film's efficiency would be 3.9%.", "The order of its spins splits polarisations that the given structure makes alike, so the spread of the onsets is unsure, and the birefringence may owe something to that order."]}, "run_times": {"this_property": ["HSE06 single point with band energies (8 atoms, 30 k-points, bands at 3 k-points, spin-polarised): 3.9 min on 16 vCPUs (Intel Xeon).", "r²SCAN+rVV10 single point with independent-particle optics, 2 runs (8 atoms, 196 k-points, spin-polarised): 30 s (1 k-point for the optics, 40 empty bands) and 6.7 min (67 empty bands, k·p interpolation between the k-points) on 16 vCPUs (Intel Xeon).", "Together these used 3.0 vCPU-hours."]}}